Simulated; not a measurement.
{"formula": "CaCo2SiP", "space_group": "I4mm", "property": "Bader charges", "method": {"name": "r²SCAN, with Bader's analysis of the density", "program": "our DFT code", "known_error": "In our tests on over 100 crystals, our DFT code's and VASP's mean charges of an element differed by 0.01 e in the median, and by about 0.3 e at most, in perchlorates, where our DFT code's match a calculation with all the electrons."}, "notes": ["A Bader charge is not an oxidation state: in a salt it's usually smaller, and in an alloy it also counts how the atoms share the space.", "Our own script averages the atoms' charges, and gives any maximum of the density on a bond between two like atoms of a non-metal or metalloid to those atoms.", "Electrons between the atoms, as in an electride, count as an atom's unless the density has a maximum there.", "The remaining notes are on the crystal's structure and ground state.", "r²SCAN puts the magnetic metals Cr, Fe and Co too low in energy beside many of their compounds, so one that has been made can seem unstable, most of all where that element is among its competing phases.", "r²SCAN can give a metal moments that are too large, or that the real one lacks, and can choose the wrong order."], "caution": "The crystal's structure or ground state is in some doubt; see the notes after the results.", "values": {"mean_charges_e": {"Ca": 1.37, "Co": -0.26, "Si": 0.06, "P": -0.91}, "mean_basin_volumes_Å3": {"Ca": 12.0, "Co": 13.0, "Si": 15.3, "P": 18.2}}, "structure": {"cell": {"a": 3.841, "c": 9.694}, "sites": [["Ca", "2a", 0, 0, 0], ["Co", "4b", 0, 0.5, 0.2443], ["Si", "2a", 0, 0, 0.3658], ["P", "2a", 0, 0, 0.6296]], "relaxed_in": "r²SCAN", "starting_structure": "a calculated one from the Open Quantum Materials Database"}, "ground_state": {"method": "r²SCAN", "program": "our DFT code", "energy_above_hull_meV_per_atom": 21, "magnetic_order": "antiferromagnetic"}, "notes_on_the_results": {"notes": ["The remaining notes are on the crystal's structure and ground state.", "In its magnetic order, a distortion strains the crystal by up to 0.9%, which is averaged out in the structure that is given."]}, "run_times": {"this_property": ["Our DFT code, r²SCAN single point with Bader charges (10 atoms, 600 k-points, spin-polarised): 28 s on 16 vCPUs (AMD EPYC)."]}}